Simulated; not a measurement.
{"material": "amorphous Hf₅₈Al₃₇Y₅ oxide", "family": "amorphous high-κ oxides", "design": {"base": "Hf", "second": "Al", "second_percent": 37, "third": "Y", "third_percent": 5, "fourth": null, "fourth_percent": 0, "nitrogen": 0}, "nominal_atomic_percent": {"Al": 13.26, "Hf": 20.79, "O": 64.16, "Y": 1.79}, "method": "One cell of this glass, which learned potentials quenched from the melt and DFT then relaxed. One cell's values scatter about the glass's. Springs kept the hot anions from pairing. So fast a quench leaves more disorder than a real glass has, and the composition may really crystallise or unmix. VASP then calculated the cells in r²SCAN+rVV10 at one k-point, without spin. A cell counts as relaxed if no force is over 0.15 eV/Å. A learned potential proposes how the ions follow a strain or a field, and directions in which it slides are pinned. That can leave one cell's modulus a fifth too high. The moduli are Voigt's averages, an upper bound. Neighbours are counted within 1.32 times the cation's usual distance to its three nearest anions, and their means are over the cations. The mean bond length averages each kind of bond's median. The formation energy is from the elements' crystals and molecules, whose runs had their own cutoff and k-meshes, with no correction. The electrons' responses are plain r²SCAN's. The spectrum is of independent electrons on a finer mesh, with the empty bands raised by HSE06's shift. Tauc's line is fitted where α is 30,000 to 200,000 per cm, and no gap is given where it ends well below the cells' lowest transitions. The index is at 633 nm, from ε∞ in a finite field, with that spectrum's dispersion.", "check_against_measurements": {"summary": "Against measurements on dense films and bulk glasses of oxides and oxynitrides, this method's mean error, and its root-mean-square error in a change, were: density 1% low and 5% (45 cases); Young's modulus 18% low and 21% (29 cases); index 1% high and 3% (34 cases); dielectric constant κ 3% low and 37% (76 cases); Tauc gap 13% low and 23% (31 cases, and 1 with no value). Over amorphous materials of all sorts, they were 1% high and 2% for 50 bond lengths, and 1% high and 13% for 53 coordination numbers. No formation energy or thermal conductivity was compared.", "properties": {"density": {"bar": "met", "least_change_taken_as_resolved": "12%"}, "Young's modulus": {"bar": "missed, with an error in a change of 21% (23% among films), against a bar of 11% and 64% for predicting no change", "least_change_taken_as_resolved": "26%"}, "refractive index": {"bar": "missed, with an error in a change of 4.1% among films, against a bar of 3.5% and 19% for predicting no change", "least_change_taken_as_resolved": "7%"}, "dielectric constant κ": {"bar": "missed, with an error in a change of 37% (45% among films), against a bar of 15% and 90% for predicting no change", "least_change_taken_as_resolved": "57%"}, "Tauc gap": {"bar": "missed, with an error in a change of 23%, against a bar of 9% and 39% for predicting no change", "least_change_taken_as_resolved": "26%"}, "mean bond length": {"bar": "missed, with an error in a change of 2.7% among films, against a bar of 2% and 22% for predicting no change", "least_change_taken_as_resolved": "4%"}, "mean coordination number": {"bar": "missed, with an error in a change of 13% (15% among films), against a bar of 10% and 69% for predicting no change", "least_change_taken_as_resolved": "17%"}}}, "atoms_in_the_cell": {"Al": 14, "Hf": 21, "O": 66, "Y": 2}, "density_g_per_cm3": 7.323, "youngs_modulus_gpa": 127.656, "mean_coordination": 5.757, "mean_bond_length_angstrom": 2.025, "formation_energy_ev_per_atom": -3.546, "bulk_modulus_gpa": 126.713, "shear_modulus_gpa": 47.916, "failures": [], "structure_from_the_learned_potential": {"cubic_cell_side_angstrom": 10.675, "positions_angstrom": {"Al": [[4.107, 1.091, 3.07], [0.4, 1.715, 7.795], [6.706, 8.842, 2.223], [3.06, 4.504, 2.831], [4.826, 10.567, 0.234], [7.723, 2.905, 6.996], [9.721, 1.257, 5.538], [1.668, 4.521, 9.247], [1.693, 0.178, 9.864], [1.014, 6.242, 1.619], [7.876, 9.405, 7.038], [2.401, 2.579, 1.005], [5.82, 5.634, 1.044], [3.983, 9.295, 4.35]], "Hf": [[10.565, 3.15, 3.212], [5.185, 6.199, 3.947], [1.499, 9.869, 1.779], [9.492, 9.347, 10.44], [1.057, 7.539, 8.9], [6.586, 8.273, 9.749], [4.622, 3.397, 9.225], [8.772, 0.969, 1.938], [8.745, 2.102, 9.613], [8.327, 6.09, 2.706], [1.949, 6.707, 5.072], [7.049, 6.03, 6.982], [5.914, 2.592, 1.39], [7.209, 3.631, 4.284], [9.103, 5.647, 10.193], [9.757, 8.202, 5.227], [6.771, 0.298, 4.517], [4.197, 6.764, 8.095], [1.716, 9.704, 6.624], [4.128, 4.214, 6.371], [0.054, 4.566, 6.619]], "O": [[9.964, 1.247, 3.726], [8.134, 7.752, 6.376], [5.53, 4.955, 8.053], [4.826, 1.642, 10.269], [6.52, 10.384, 6.482], [7.733, 10.127, 2.907], [5.669, 9.262, 3.855], [0.498, 5.678, 8.36], [4.154, 5.762, 2.023], [7.634, 2.513, 0.593], [9.315, 1.968, 7.468], [0.894, 9.323, 10.262], [3.221, 4.924, 8.341], [8.575, 4.536, 6.799], [9.081, 7.714, 3.492], [1.723, 5.732, 3.228], [9.658, 3.84, 9.707], [5.438, 9.911, 9.327], [1.693, 1.044, 0.81], [2.494, 0.042, 8.293], [5.27, 0.66, 1.828], [0.119, 0.984, 9.343], [5.495, 8.985, 0.93], [7.933, 8.411, 0.708], [2.518, 7.498, 6.949], [9.993, 2.468, 1.5], [5.346, 4.147, 0.229], [8.974, 4.344, 3.584], [7.013, 2.501, 8.554], [1.073, 3.302, 7.941], [4.16, 2.491, 7.415], [8.986, 10.14, 5.721], [3.625, 7.581, 4.111], [3.782, 2.677, 2.238], [10.637, 6.356, 5.558], [10.598, 3.042, 5.319], [7.95, 1.96, 5.431], [3.156, 9.903, 0.406], [10.076, 7.401, 10.047], [8.19, 9.282, 8.76], [1.615, 3.576, 2.22], [5.009, 1.239, 4.543], [7.1, 5.8, 4.651], [6.222, 4.378, 2.666], [10.198, 10.071, 1.656], [7.192, 1.967, 3.062], [1.647, 7.907, 1.801], [5.291, 6.718, 10.295], [5.917, 7.738, 7.824], [3.016, 7.746, 9.367], [0.65, 0.723, 6.336], [2.679, 3.291, 10.137], [4.868, 6.186, 6.045], [7.806, 6.373, 8.86], [6.212, 3.686, 6.021], [3.628, 9.871, 5.961], [4.071, 4.47, 4.298], [1.075, 8.7, 4.883], [1.654, 5.765, 0.021], [7.604, 5.575, 0.824], [2.972, 10.397, 3.251], [2.109, 4.879, 5.935], [0.211, 8.704, 7.523], [6.387, 7.041, 2.449], [10.006, 5.814, 1.57], [8.458, 0.371, 0.007]], "Y": [[4.707, 0.337, 7.577], [3.626, 7.68, 0.738]]}}, "structure_relaxed_by_dft": {"cubic_cell_side_angstrom": 10.672, "positions_angstrom": {"Al": [[4.107, 1.091, 3.071], [0.397, 1.7, 7.799], [6.733, 8.834, 2.214], [3.058, 4.505, 2.827], [4.833, 10.572, 0.23], [7.713, 2.904, 6.992], [9.72, 1.262, 5.531], [1.666, 4.51, 9.244], [1.703, 0.166, 9.869], [1.017, 6.238, 1.612], [7.877, 9.401, 7.031], [2.4, 2.572, 1.005], [5.819, 5.633, 1.047], [3.984, 9.289, 4.345]], "Hf": [[10.558, 3.17, 3.213], [5.178, 6.205, 3.95], [1.498, 9.864, 1.79], [9.506, 9.345, 10.435], [1.062, 7.535, 8.901], [6.597, 8.278, 9.747], [4.63, 3.399, 9.219], [8.776, 0.979, 1.939], [8.726, 2.077, 9.606], [8.316, 6.082, 2.693], [1.947, 6.708, 5.081], [7.045, 6.026, 6.977], [5.914, 2.599, 1.394], [7.199, 3.638, 4.289], [9.104, 5.645, 10.187], [9.753, 8.202, 5.229], [6.769, 0.3, 4.507], [4.199, 6.759, 8.102], [1.723, 9.703, 6.621], [4.113, 4.212, 6.369], [0.053, 4.565, 6.625]], "O": [[9.962, 1.256, 3.72], [8.129, 7.747, 6.374], [5.525, 4.964, 8.058], [4.833, 1.646, 10.274], [6.524, 10.378, 6.473], [7.743, 10.124, 2.912], [5.668, 9.257, 3.843], [0.488, 5.672, 8.36], [4.149, 5.754, 2.017], [7.634, 2.502, 0.593], [9.307, 1.958, 7.459], [0.911, 9.303, 10.257], [3.214, 4.923, 8.335], [8.567, 4.53, 6.785], [9.058, 7.707, 3.502], [1.718, 5.734, 3.229], [9.624, 3.828, 9.689], [5.438, 9.916, 9.317], [1.673, 1.044, 0.812], [2.494, 0.041, 8.291], [5.275, 0.661, 1.832], [0.105, 0.949, 9.342], [5.522, 8.996, 0.917], [7.948, 8.395, 0.719], [2.514, 7.509, 6.958], [9.99, 2.485, 1.496], [5.352, 4.152, 0.225], [8.961, 4.347, 3.584], [6.991, 2.488, 8.543], [1.065, 3.29, 7.947], [4.159, 2.491, 7.414], [8.985, 10.14, 5.718], [3.617, 7.582, 4.104], [3.784, 2.675, 2.239], [10.631, 6.358, 5.57], [10.605, 3.043, 5.311], [7.947, 1.967, 5.425], [3.162, 9.909, 0.413], [10.066, 7.403, 10.033], [8.194, 9.278, 8.753], [1.619, 3.569, 2.225], [5.008, 1.247, 4.545], [7.083, 5.798, 4.654], [6.226, 4.394, 2.663], [10.196, 10.071, 1.642], [7.182, 1.971, 3.063], [1.648, 7.9, 1.789], [5.302, 6.72, 10.295], [5.915, 7.74, 7.825], [3.016, 7.733, 9.384], [0.647, 0.722, 6.331], [2.683, 3.287, 10.136], [4.85, 6.182, 6.047], [7.81, 6.364, 8.851], [6.208, 3.694, 6.035], [3.632, 9.859, 5.956], [4.064, 4.478, 4.295], [1.077, 8.696, 4.879], [1.635, 5.747, 0.014], [7.601, 5.567, 0.816], [2.974, 10.394, 3.253], [2.098, 4.88, 5.94], [0.211, 8.7, 7.514], [6.373, 7.038, 2.44], [10.002, 5.813, 1.567], [8.436, 0.356, 0.014]], "Y": [[4.717, 0.343, 7.563], [3.647, 7.693, 0.748]]}}, "run_times": ["melt and quench on the learned potential PET-MAD-S 1.6 (with VASP's single points, to correct its pressure), 6 runs (98 to 103 atoms): 4,860 to 7,428 s each on 4 vCPUs (AMD EPYC, Intel Xeon).", "r²SCAN+rVV10 relaxation in VASP, 6 runs (98 to 103 atoms): 317 to 480 s each on 16 vCPUs (AMD EPYC, Intel Xeon).", "r²SCAN response to a field in VASP, 4 runs (98 to 103 atoms): 1,462 to 1,682 s each on 16 vCPUs (AMD EPYC).", "r²SCAN+rVV10 force constants in VASP, 4 runs (98 to 103 atoms): 432 to 1,629 s each on 16 vCPUs (AMD EPYC, Intel Xeon).", "r²SCAN+rVV10 elastic constants in VASP, 6 runs (98 to 103 atoms): 917 to 1,251 s each on 16 vCPUs (AMD EPYC, Intel Xeon).", "HSE06 levels in VASP, 4 runs (98 to 103 atoms): 212 to 367 s each on 16 vCPUs (AMD EPYC).", "r²SCAN optical spectrum in VASP, 4 runs (98 to 103 atoms): 689 to 774 s each on 16 vCPUs (AMD EPYC)."]}